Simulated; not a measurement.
{"series": "The hops that limit the travel of guests between the sites in diamond, at the charge -1", "what_changes": "the guest", "about": "These values are gathered from the members' own records, and the series may have further members that aren't given here. A pair of members is compared in the methods that have both. The methods disagree on it if two put it in opposite orders, each by more than any stated margin, and it's otherwise too close to tell if one is within that margin. Signs are counted likewise. A percentage is null where the mean size is within the margin. Agreement between methods doesn't show that they're right.", "quantities": [{"quantity": "the migration volume, in Å³", "methods_and_checks": ["Plane-wave PAW DFT, from supercells' stresses, with each method on its own lattice. This kind missed its check against measurements. The main methods missed five measured migration volumes, all small, by 93% of their mean size on average. Only one was in a host with a gap, germanium, where r²SCAN has the right sign but over twice the size. No saddle's anisotropy was checked. A migration volume can depend on the supercell's size, mostly in oxides and Ge. In r²SCAN a larger supercell changed 13 of 77 migration volumes by over 10% and 0.5 Å³, with a median of 19% among those. Ten of them were among the 32 in oxides, and two among the five in Ge."], "members": [{"member": "an interstitial As", "note": "The atom that moves most is C. By the search, a change of spin on the way could lower the barrier. In its lowest form the added As has taken a site of C, and the lattice nearby has made room for the C that it ousted.", "r²SCAN": 2.0, "DD-r²SCAN": 2.0}, {"member": "an interstitial Au", "note": "The atom that moves most is C. In its lowest form the added Au has taken a site of C, and the lattice nearby has made room for the C that it ousted.", "r²SCAN": 1.3, "HSE06": 1.1, "PBEsol": 1.2}, {"member": "an interstitial B", "note": "In its lowest form the added B has taken a site of C, and the lattice nearby has made room for the C that it ousted.", "r²SCAN": -0.6, "HSE06": -0.7, "PBEsol": -0.7}, {"member": "an interstitial Br", "note": "The atom that moves most is C. In its lowest form the added Br has taken a site of C, and the lattice nearby has made room for the C that it ousted.", "r²SCAN": -1.5, "HSE06": -1.7, "PBEsol": -1.7}, {"member": "an interstitial Cl", "note": "By the search, a change of spin on the way could lower the barrier.", "r²SCAN": 1.3, "HSE06": 1.3, "PBEsol": 1.2}, {"member": "an interstitial F", "r²SCAN": -0.7, "DD-r²SCAN": -0.7}, {"member": "an interstitial H", "r²SCAN": -0.4, "HSE06": -0.5, "PBEsol": -0.6}], "agreement": {"margin": 0.7, "all methods": {"on_each_member's_sign": {"agree": 4, "disagree": 0, "too_close_to_tell": 3}, "on_each_pair's_order": {"agree": 9, "disagree": 0, "too_close_to_tell": 2}}, "HSE06 against r²SCAN": {"on_each_member's_sign": {"agree": 3, "disagree": 0, "too_close_to_tell": 2}, "on_each_pair's_order": {"agree": 8, "disagree": 0, "too_close_to_tell": 2}, "mean_difference": -0.12, "mean_absolute_difference_as_percent_of_the_mean_size": 11.8, "mean_absolute_difference_in_changes_between_members_as_percent_of_their_mean_size": 6.7}, "PBEsol against r²SCAN": {"on_each_member's_sign": {"agree": 3, "disagree": 0, "too_close_to_tell": 2}, "on_each_pair's_order": {"agree": 8, "disagree": 0, "too_close_to_tell": 2}, "mean_difference": -0.14, "mean_absolute_difference_as_percent_of_the_mean_size": 13.7, "mean_absolute_difference_in_changes_between_members_as_percent_of_their_mean_size": 4.0}, "DD-r²SCAN against r²SCAN": {"on_each_member's_sign": {"agree": 1, "disagree": 0, "too_close_to_tell": 1}, "on_each_pair's_order": {"agree": 1, "disagree": 0}, "mean_difference": 0.0, "mean_absolute_difference_as_percent_of_the_mean_size": 0.0, "mean_absolute_difference_in_changes_between_members_as_percent_of_their_mean_size": 0.0}}}]}